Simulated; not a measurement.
{"formula": "NbFe2", "space_group": "P6_3/mmc", "property": "magnetocrystalline anisotropy and orbital moments", "method": {"name": "r²SCAN with spin–orbit coupling, in the projected form, by second variation, summed by tetrahedra, without the spins' canting", "program": "dft", "known_error": "On 20 ferromagnetic metals in our tests, given their measured structures and orders, it had the measured easy direction for 16 and the anisotropy constant within a factor of two for 10, but another order can reverse its sign. r²SCAN has no unique form for spins that can tilt. On 60 random magnets with small cells, in the DFT code but with smearing, older PAW data and coarser k-meshes, the spin–orbit part in its multicollinear form, which we trust less, differed from the projected form's by a median of 21%, and had the other sign for 6."}, "notes": ["The anisotropy is for 0 K, and includes the dipolar energy. We haven't tested the orbital moments against measurements.", "An element's sites are numbered as they come in the structure.", "The remaining notes are on the crystal's structure and ground state.", "r²SCAN puts the magnetic metals Cr, Fe and Co too low in energy beside many of their compounds, so one that has been made can seem unstable, most of all where that element is among its competing phases.", "r²SCAN can give a metal moments that are too large, or that the real one lacks, and can choose the wrong order."], "structure": {"cell": {"a": 4.889, "c": 7.955}, "sites": [["Nb", "4f", "1/3", "2/3", 0.0568], ["Fe", "2a", 0, 0, 0], ["Fe", "6h", 0.8311, 0.6622, 0.25]], "relaxed_in": "r²SCAN", "starting_structure": "a calculated one from the Materials Project"}, "values": {"anisotropy_constant_MJ_per_m3": -0.14, "anisotropy_energy_meV_per_magnetic_atom": -0.018, "easy_plane_at_right_angles_to": "c", "direction_is_clear_of_the_k_point_error": true, "field_that_turns_it_out_of_the_plane_T": 0.27, "spin_magnetisation_T": 1.26, "orbital_moments_μB": {"spins along c": {"Fe1": 0.043, "Fe2": 0.04}, "spins along a": {"Fe1": 0.042, "Fe2": 0.042}}}, "ground_state": {"method": "r²SCAN", "program": "dft", "energy_above_hull_meV_per_atom": 3, "magnetic_order": "ferromagnetic"}, "notes_on_the_results": {"notes": ["Spin–orbit coupling is added to the collinear state by second variation. In r²SCAN the spin moments within atomic spheres are Nb −0.28, Fe1 2.61, Fe2 2.56 μB.", "The spins lie in the plane at right angles to c. Along c they cost 0.0177 meV per magnetic atom more, so K = −0.138 MJ/m³, to within about 0.019 from the k-points and how they are summed.", "In meV per magnetic atom, the energy along a less that along c is made of −0.0139 from spin–orbit coupling in second variation with smearing, −0.0049 from removing the smearing and +0.0011 from the dipolar fields between the atoms (without a sample's shape). Half the change in each element's spin–orbit energy is Nb +0.0117, Fe −0.0209. That splits what two elements cause together equally between them, and would add up to the first part if second order were exact. Here the shares add up to −0.0092, which is far from it, so they are at best a rough guide to which element causes the anisotropy.", "Orbital moments are means over a site's atoms, projected on orthogonalised (Löwdin) atomic orbitals, in second variation, and positive where parallel to the atom's spin.", "As a magnet it has no easy axis, and so no magnetic hardness.", "The dipolar part is summed over the spin density of the run without spin–orbit coupling. It leaves out each atom's field on itself, taking an atom to be all the points that lie nearest to it.", "In its projected form, r²SCAN sees the spin density only along the direction that is being tested, so a tilt of the spins away from that direction has no exchange field. Symmetry lets the spins cant when they lie along some of these directions. The projected form leaves out the energy of that canting, which can exceed the whole anisotropy, and reverse its sign.", "The finest k-mesh has 2,560 points. The directions' energies are summed on it by tetrahedra, which have no smearing but converge more slowly with the k-mesh. The density, the spin and orbital moments and the elements' shares have a Gaussian smearing of 0.1 eV. The PAW data and the cutoff, of 561 eV, are the defaults of the DFT code."]}, "run_times": {"this_property": ["r²SCAN single point (12 atoms, 320 k-points, spin-polarised): 30 s on 4 vCPUs (Intel Xeon).", "NumPy and SciPy, dipolar sum over the spin density: 10 s on 4 vCPUs (Intel Xeon).", "r²SCAN single point with force-theorem magnetic anisotropy, continued from the converged state (12 atoms, 320 k-points, 2,560-point k-mesh for the non-self-consistent bands, spin-polarised): 6.2 min on 4 vCPUs (Intel Xeon).", "Together these used 27 vCPU-minutes."]}}